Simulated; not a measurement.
{"formula": "FrCo3O6", "space_group": "C2/m", "property": "relaxed structure and formation energy", "method": {"name": "r²SCAN+U (U = 2.3 eV on Co)", "program": "dft", "known_error": "On oxides and halides with a U in our tests, it missed measured formation enthalpies by 0.03 eV per atom and volumes by 1% on average."}, "notes": ["DFT took every step of the relaxation. No distortion of lower symmetry was looked for, except any that an order of spins or orbitals brings, so the crystal may be unstable against one.", "The values with spin–orbit coupling rest on a further run, with no atom moved and the spins started along c. All the others leave it out.", "The hull is built from a list of measured and predicted phases of these elements, in the same method. Most of those were relaxed by a learned potential and then loosely by DFT, which in a few left the potential's cell as it was.", "The energies of the metals with a U, and of O₂, F₂ and Cl₂, each have a shift that is fitted to measured formation enthalpies.", "A label such as Co1 counts that element's sites, in the structure's order.", "The formation energy is relative to bcc Fr (a calculated form, as the solid has never been made), Co's fitted energy and O₂'s fitted energy.", "Our list of phases has no other structure of this formula, so none was compared.", "Nearly all the compounds of Fr from which the hull is built are copies of like elements' compounds, so a missing competing phase is likelier than usual.", "Francium has no stable isotope, so this crystal is radioactive.", "Its gap is called direct or indirect in the zone of the magnetic cell, which is twice as large as the crystal's primitive cell and folds its bands.", "In our tests on oxides, the gap in r²SCAN with a U missed measured ones by 0.5 eV on average, and was about as often too wide as too narrow.", "r²SCAN+U can choose the wrong magnetic order, or give one to a crystal that really has none."], "caution": "Some of these results are doubtful; see the notes after them.", "values": {"formation_energy_eV_per_atom": -1.218, "energy_above_hull_meV_per_atom": 0, "band_gap_eV": 1.69, "gap_is_direct": false, "least_direct_gap_eV": 1.74, "density_g_per_cm3": 5.56, "volume_Å3_per_atom": 14.8, "magnetic_order": "antiferromagnetic", "kind_of_order_is_decided_in_this_method": true, "net_moment_μB_per_formula_unit": 0.0, "formation_energy_with_spin_orbit_eV_per_atom": -1.219, "band_gap_with_spin_orbit_eV": 1.67, "dimensions_of_bonding": 3, "is_polar": false, "nearest_neighbours_Å": {"Co–O": 1.87, "Fr–O": 3.09}, "neighbours": {"Fr": "6 O (4 at 3.09 and 2 at 3.15 Å) [6 more O at 4.12 to 4.22 Å]", "Co1": "6 O at 1.90 Å [CoO₆ octahedron, angles 83 to 97°]", "Co2": "6 O (2 at 1.87 and 4 at 1.88 Å) [CoO₆ octahedron, angles 83 to 97°]", "O1": "3 Co (2 at 1.88 and 1 at 1.90 Å) and 1 Fr at 3.15 Å", "O2": "3 Co (1 at 1.87, 1 at 1.88 and 1 at 1.90 Å) and 1 Fr at 3.09 Å"}, "shortest_distances_of_other_pairs_Å": {"Co–Co": 2.81, "Fr–Co": 3.91}, "lowest_mixture_of_other_formulas": [{"formula": "Co3O4", "space_group": "Fd-3m", "share_of_atoms": 0.7, "formation_energy_eV_per_atom": -1.309, "structure_is_from": "the Materials Project"}, {"formula": "FrO2", "space_group": "I4/mmm", "share_of_atoms": 0.3, "formation_energy_eV_per_atom": -0.99, "structure_is_by_analogy": true}], "energy_above_that_mixture_meV_per_atom": -5}, "structure": {"cell": {"a": 4.877, "b": 8.432, "c": 7.429, "beta": 104.34}, "sites": [["Fr", "2a", 0, 0, 0], ["Co", "2d", 0, 0.5, 0.5], ["Co", "4h", 0, 0.1667, 0.5], ["O", "4i", 0.2143, 0, 0.6331], ["O", "8j", 0.2176, 0.3311, 0.6322]], "relaxed_in": "r²SCAN+U (U = 2.3 eV on Co)", "before_relaxation": {"source": "a guess, made by putting other elements into another crystal's structure, with its cell estimated from like compounds, by learned potentials and a fit to DFT's volumes", "space_group": "C2/m", "cell": {"a": 4.858, "b": 8.426, "c": 7.418, "beta": 102.32}, "sites": [["Fr", "2a", 0, 0, 0], ["Co", "2d", 0, 0.5, 0.5], ["Co", "4h", 0, 0.1669, 0.5], ["O", "4i", 0.2101, 0, 0.6338], ["O", "8j", 0.2103, 0.3334, 0.6341]]}}, "notes_on_the_results": {"notes": ["Through its 6 O, each Co shares edges with 6 Co. That count leaves out Fr.", "The relaxed crystal is itself among the listed phases, one built by analogy with a form of NaCo₃O₆.", "Occupations of the d shells' natural orbitals, out of 1 for each spin, with U = 2.3 eV on Co: Co1, 0.99 × 2, 0.97, 0.34 × 2 in both spins; Co2, majority 1.00 × 2, 0.99, 0.56, 0.55 and minority 0.99 × 2, 0.42, 0.41, 0.16.", "The electrons with a U may settle in several states, and this is the lowest that a search found in this cell."]}, "run_times": {"relaxation_and_ground_state": ["r²SCAN+U single point, 26 runs: from 6 s (10 atoms, 75 k-points, light settings) to 4.5 min (10 atoms, 75 k-points, spin-polarised) on 4 vCPUs, summing to 29 min.", "r²SCAN+U single point, 15 runs (spin-polarised): from 18 s to 4.0 min (both of those: 10 atoms, 180 k-points, light settings) on 16 vCPUs, summing to 14 min.", "r²SCAN+U search for the lowest filling of the orbitals, 3 runs (spin-polarised, light settings): from 15 s (20 atoms, 9 k-points) to 4.8 min (10 atoms, 18 k-points) on 4 vCPUs, summing to 6.2 min.", "r²SCAN+U relaxation, 2 runs (spin-polarised): 53 s (10 atoms, 75 k-points, 9 steps) and 66 s (20 atoms, 32 k-points, 5 steps) on 16 vCPUs.", "r²SCAN+U single point, with its SCF unconverged (10 atoms, 75 k-points, spin-polarised): 1.8 min on 4 vCPUs (Intel Xeon).", "r²SCAN+U single point with band energies, 3 runs (20 atoms, spin-polarised): from 15 s (24 k-points, bands at 12 k-points) to 81 s (160 k-points, bands at 47 k-points) on 16 vCPUs, summing to 2.3 min.", "r²SCAN+U+SOC single point with band energies (20 atoms, 24 k-points, bands at 12 k-points): 2.0 min on 16 vCPUs (Intel Xeon).", "Together these used 7.8 vCPU-hours."]}}